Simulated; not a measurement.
{"formula": "Ba2Sr3Al9", "space_group": "R-3m", "property": "optical response and colour of a metal", "method": {"name": "r²SCAN", "program": "dft", "known_error": "In our tests on 21 metals, its reflectance near 633 nm missed the measured one by 4 percentage points in the median, but by 19 to 28 in copper, TiN and AuAl₂, and in an earlier test by 38 in VN."}, "notes": ["The spectrum is that of independent particles, without local fields or spin–orbit coupling. The free electrons' damping isn't calculated, but taken as 0.1 eV. The transitions between bands are smeared by 0.1 eV, and their lifetimes, which would smooth peaks and dips, are left out.", "A reflectance is a flat surface's at normal incidence, and the colour is that of its mirror reflection in daylight. They and ε are means over polarisations. The film is free-standing and has that mean ε, and the sunlight is AM1.5G. The sphere is far smaller than the wavelength, and a value for a range is a mean over photon energy. The dip is the lowest clear local minimum from 390 to 750 nm, and its place is only rough.", "The lowest plasmon is taken as the first energy at which ε₁ rises through zero with an ε₂ under 2, or under 5 if that zero is sharp. The strongest peak of energy loss can lie far higher. Over 8 eV ε₁ often grazes zero, so the plasmon can be many eV wide, and another zero could have counted. Its energy hasn't been tested against measurement."], "structure": {"cell": {"a": 5.934, "c": 36.366}, "sites": [["Ba", "6c", 0, 0, 0.2834], ["Sr", "3a", 0, 0, 0], ["Sr", "6c", 0, 0, 0.1835], ["Al", "3b", 0, 0, 0.5], ["Al", "6c", 0, 0, 0.3796], ["Al", "18h", 0.1628, 0.8372, 0.1031]], "relaxed_in": "r²SCAN", "starting_structure": "a calculated one, made by putting other elements into a structure from the Materials Project or the Crystallography Open Database and relaxing it with the learned potential PET-OMat"}, "values": {"unscreened_plasma_energy_of_free_electrons_eV": 2.93, "least_unscreened_plasma_energy_over_polarisations_eV": 1.6, "polarisation_of_plasmon_and_onset": "across c", "lowest_plasmon_eV": 11.49, "interband_onset_eV": null, "reflectance_percent": {"450 nm": 57, "550 nm": 55, "633 nm": 53, "650 nm": 53}, "permittivity_at_633_nm": {"ε1": 2.4, "ε2": 22}, "dip_in_reflectance": {"wavelength_nm": 670, "reflectance_percent": 53}, "interband_ε2": {"0.5 eV": 33, "0.75 eV": 37, "1 eV": 32, "1.25 eV": 32, "1.5 eV": 23, "2 eV": 21, "3 eV": 15, "5 eV": 4.2}, "colour_CIELAB": {"L*": 79, "a*": -2, "b*": -2, "C*": 3}, "sunlight_absorbed_by_an_opaque_piece_percent": 43, "daylight_through_a_10_nm_film_percent": 20, "width_of_hyperbolic_range_eV": 0.0, "absorption_of_a_small_sphere_in_water_um2_per_um3": {"400 to 700 nm": 14, "700 to 1350 nm": 5.3}, "mean_interband_ε2_from_800_to_2500_nm": 32}, "ground_state": {"method": "r²SCAN", "program": "dft", "energy_above_hull_meV_per_atom": 19, "magnetic_order": "none"}, "notes_on_the_results": {"notes": ["The free electrons' plasma energy is 2.93 eV (3.4 across c and 1.6 along c). The plasmon is given for light polarised across c, where the crystal conducts best. That polarisation's ε₁ first rises through zero at 1.02 eV, but with an ε₂ of 29 that is too damped to count as a plasmon. The lowest zero that is sharp, or has little loss, is the plasmon at 11.49 eV.", "For light polarised across c, the ε₂ of the transitions between bands is already over 1 at 0.3 eV, the lowest energy that is looked at, so no onset is given. A clear window, in which it stays under 1 just above the plasmon, is looked for only where the plasmon lies under 5 eV.", "At 633 nm, depending on the polarisation, it reflects 54% across c and 52% along c, a contrast of 3 points by the unrounded values.", "The absorption of a small sphere of it in water has no strong, clear peak between 0.5 and 5 eV, but rises to 108 μm² per μm³ by 5 eV. The sphere's plasmon needs ε₁ near −3.5 and a small ε₂.", "From 0.3 eV, the lowest energy that is looked at, to 1.01 eV, ε₁ is negative for one polarisation and positive for another, and that is the widest of several such stretches. But to count as hyperbolic it has to be larger in size than ε₂ in both, and no such range is 0.05 eV wide. Within that stretch it comes nearest at 0.36 eV, where ε is −63 + 75i across c and 23 + 25i along c."]}, "run_times": {"this_property": ["r²SCAN single point with independent-particle optics (14 atoms, 242 k-points, 121-point k-mesh for the optics, 168 bands, k·p interpolation between the k-points): 1.7 min on 4 vCPUs (AMD EPYC)."]}}